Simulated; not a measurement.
{"material": "amorphous Ca₀.₈Ta₀.₂O₁.₁₁N₀.₁₂ on GaN", "family": "amorphous insulators on GaN and silicon carbide", "design": {"channel": "GaN", "host": "Ca", "guest": "Ta", "share": 0.2, "nitrogen": 0.1}, "what": "one periodic stack of amorphous Ca₀.₈Ta₀.₂O₁.₁₁N₀.₁₂ and GaN(0001), with two interfaces", "formula": "Ca40Ga120Ta10H18N126O65", "method": "Quenched from the melt with the learned potential PET-MAD, and partly relaxed in r²SCAN with the channel's inner planes held. The barriers use this stack's line-up, HSE06 edges for the channel, and dielectric-dependent PBE0 edges for the vibrating glass. The channel is two mirrored halves, whose backs are capped with hydrogen and face each other across a gap.", "check_against_measurements": {"summary": "Barriers for holes were compared with 18 photoemission values from three groups, mostly of simple oxides on GaN. A change of insulator within one group's values was 0.63 eV off, against 1.03 eV for predicting no change, but among the metal oxides alone it was hardly better than predicting no change. Barriers for electrons failed the same check (1.6 eV off, no better than no change), and oxynitrides, the interface's own dipole and the other properties are unchecked.", "properties": {"barrier for holes": {"bar": "missed, with an error in a change of 0.63 eV, where 0.5 was allowed and predicting no change gives 1.03", "least_change_taken_as_resolved": "0.65 eV"}}, "failed": {"barrier for electrons": "an error in a change of 1.63 eV, against a bar of 0.50 and 1.60 for predicting no change"}}, "known_limit": "Against 12 measured cases on GaN and SiC, ten of this method's conduction edges were within about 0.8 eV, as often high as low. MgO's was about 3 eV too low, and that of an oxide of Al and Ti 1.5 eV too high. So a change in the barrier for electrons between insulators was no better than predicting none.", "caveats": ["By our own rule, a cell is partly crystallised if its cations' strongest Bragg peak is over half a perfect crystal's. Glassy ones have 0.15 to 0.4 of it, and some lie between.", "The hybrid's gaps of these glasses can miss those of real films by about 2 eV either way. Silica's is 9.9 eV against a measured 8.9 (Afanas'ev and Stesmans, 2000), and MgO's barriers on GaN are 2.3 eV for holes and 0.1 for electrons, against a measured 1.2 and 2.8 (Supardan and colleagues, 2019)."], "quench_ps": 13.8, "partly_crystallised": false, "strongest_bragg_peak_of_the_cations": 0.263, "barriers_ev": {"electrons": 1.433, "holes": 0.124}, "r2scan_gap_at_one_k_point_ev": 1.239, "largest_force_left_ev_angstrom": 0.479, "structure_from_learned_potential": {"lattice_angstrom": [[9.567, 5.524, 0.0], [-9.567, 5.524, 0.0], [0.0, 0.0, 50.944]], "sites_fractional": [["Ga", 0.0032, 0.5056, 0.5543], ["Ga", 0.1726, 0.851, 0.549], ["Ga", 0.0188, 0.0024, 0.5479], ["Ga", 0.1697, 0.3342, 0.5523], ["Ga", 0.3337, 0.6625, 0.5529], ["Ga", 0.3188, 0.1509, 0.547], ["Ga", 0.5107, 0.5022, 0.5513], ["Ga", 0.6716, 0.8386, 0.5542], ["Ga", 0.4998, 0.9933, 0.5506], ["Ga", 0.6635, 0.3252, 0.5418], ["Ga", 0.8373, 0.6757, 0.551], ["Ga", 0.8465, 0.1726, 0.5531], ["N", 0.1678, 0.6745, 0.5405], ["N", 0.3434, 0.0011, 0.5352], ["N", 0.1687, 0.1741, 0.5356], ["N", 0.3392, 0.498, 0.5389], ["N", 0.5027, 0.8291, 0.5389], ["N", 0.4936, 0.324, 0.5382], ["N", 0.6708, 0.6728, 0.5384], ["N", 0.845, 0.0034, 0.5401], ["N", 0.6722, 0.1612, 0.5386], ["N", 0.8305, 0.4994, 0.5393], ["N", 0.001, 0.8314, 0.5357], ["N", 0.0062, 0.3425, 0.5392], ["Ga", 0.1673, 0.6675, 0.501], ["Ga", 0.3347, 0.9994, 0.4981], ["Ga", 0.1661, 0.1684, 0.4982], ["Ga", 0.3336, 0.4996, 0.5007], ["Ga", 0.5002, 0.8312, 0.5006], ["Ga", 0.497, 0.3331, 0.4988], ["Ga", 0.6672, 0.6685, 0.5004], ["Ga", 0.834, 0.9997, 0.5008], ["Ga", 0.6674, 0.1626, 0.4991], ["Ga", 0.8366, 0.5032, 0.4996], ["Ga", 0.9999, 0.8329, 0.4984], ["Ga", 0.0011, 0.3348, 0.5008], ["N", 0.0, 0.5, 0.4872], ["N", 0.1667, 0.8333, 0.4872], ["N", 0.0, 0.0, 0.4872], ["N", 0.1667, 0.3333, 0.4872], ["N", 0.3333, 0.6667, 0.4872], ["N", 0.3333, 0.1667, 0.4872], ["N", 0.5, 0.5, 0.4872], ["N", 0.6667, 0.8333, 0.4872], ["N", 0.5, 0.0, 0.4872], ["N", 0.6667, 0.3333, 0.4872], ["N", 0.8333, 0.6667, 0.4872], ["N", 0.8333, 0.1667, 0.4872], ["Ga", 0.0, 0.5, 0.4488], ["Ga", 0.1667, 0.8333, 0.4488], ["Ga", 0.0, 0.0, 0.4488], ["Ga", 0.1667, 0.3333, 0.4488], ["Ga", 0.3333, 0.6667, 0.4488], ["Ga", 0.3333, 0.1667, 0.4488], ["Ga", 0.5, 0.5, 0.4488], ["Ga", 0.6667, 0.8333, 0.4488], ["Ga", 0.5, 0.0, 0.4488], ["Ga", 0.6667, 0.3333, 0.4488], ["Ga", 0.8333, 0.6667, 0.4488], ["Ga", 0.8333, 0.1667, 0.4488], ["N", 0.1667, 0.6667, 0.4362], ["N", 0.3333, 1.0, 0.4362], ["N", 0.1667, 0.1667, 0.4362], ["N", 0.3333, 0.5, 0.4362], ["N", 0.5, 0.8333, 0.4362], ["N", 0.5, 0.3333, 0.4362], ["N", 0.6667, 0.6667, 0.4362], ["N", 0.8333, 1.0, 0.4362], ["N", 0.6667, 0.1667, 0.4362], ["N", 0.8333, 0.5, 0.4362], ["N", 0.0, 0.8333, 0.4362], ["N", 1.0, 0.3333, 0.4362], ["Ga", 0.1667, 0.6667, 0.3978], ["Ga", 0.3333, 1.0, 0.3978], ["Ga", 0.1667, 0.1667, 0.3978], ["Ga", 0.3333, 0.5, 0.3978], ["Ga", 0.5, 0.8333, 0.3978], ["Ga", 0.5, 0.3333, 0.3978], ["Ga", 0.6667, 0.6667, 0.3978], ["Ga", 0.8333, 1.0, 0.3978], ["Ga", 0.6667, 0.1667, 0.3978], ["Ga", 0.8333, 0.5, 0.3978], ["Ga", 0.0, 0.8333, 0.3978], ["Ga", 1.0, 0.3333, 0.3978], ["N", 0.0, 0.5, 0.3853], ["N", 0.1667, 0.8333, 0.3853], ["N", 0.0, 0.0, 0.3853], ["N", 0.1667, 0.3333, 0.3853], ["N", 0.3333, 0.6667, 0.3853], ["N", 0.3333, 0.1667, 0.3853], ["N", 0.5, 0.5, 0.3853], ["N", 0.6667, 0.8333, 0.3853], ["N", 0.5, 0.0, 0.3853], ["N", 0.6667, 0.3333, 0.3853], ["N", 0.8333, 0.6667, 0.3853], ["N", 0.8333, 0.1667, 0.3853], ["Ga", 0.0, 0.5, 0.3468], ["Ga", 0.1667, 0.8333, 0.3468], ["Ga", 0.0, 0.0, 0.3468], ["Ga", 0.1667, 0.3333, 0.3468], ["Ga", 0.3333, 0.6667, 0.3468], ["Ga", 0.3333, 0.1667, 0.3468], ["Ga", 0.5, 0.5, 0.3468], ["Ga", 0.6667, 0.8333, 0.3468], ["Ga", 0.5, 0.0, 0.3468], ["Ga", 0.6667, 0.3333, 0.3468], ["Ga", 0.8333, 0.6667, 0.3468], ["Ga", 0.8333, 0.1667, 0.3468], ["N", 0.1667, 0.6667, 0.3343], ["N", 0.3333, 1.0, 0.3343], ["N", 0.1667, 0.1667, 0.3343], ["N", 0.3333, 0.5, 0.3343], ["N", 0.5, 0.8333, 0.3343], ["N", 0.5, 0.3333, 0.3343], ["N", 0.6667, 0.6667, 0.3343], ["N", 0.8333, 1.0, 0.3343], ["N", 0.6667, 0.1667, 0.3343], ["N", 0.8333, 0.5, 0.3343], ["N", 0.0, 0.8333, 0.3343], ["N", 1.0, 0.3333, 0.3343], ["H", 0.3333, 1.0, 0.3142], ["H", 0.1667, 0.1667, 0.3142], ["H", 0.3333, 0.5, 0.3142], ["H", 0.5, 0.8333, 0.3142], ["H", 0.6667, 0.6667, 0.3142], ["H", 0.6667, 0.1667, 0.3142], ["H", 0.8333, 0.5, 0.3142], ["H", 0.0, 0.8333, 0.3142], ["H", 1.0, 0.3333, 0.3142], ["Ga", 0.9989, 0.4998, 0.9988], ["Ga", 0.1686, 0.8314, 0.9981], ["Ga", 0.9993, 0.9865, 0.9958], ["Ga", 0.1683, 0.3304, 0.0062], ["Ga", 0.334, 0.6701, 0.0019], ["Ga", 0.3562, 0.1709, 1.0], ["Ga", 0.4961, 0.5025, 0.001], ["Ga", 0.664, 0.8343, 0.9982], ["Ga", 0.5044, 0.0211, 0.0005], ["Ga", 0.6546, 0.3186, 0.0012], ["Ga", 0.8192, 0.6492, 0.9989], ["Ga", 0.8358, 0.1647, 0.998], ["N", 0.1649, 0.6657, 0.0126], ["N", 0.3277, 0.9952, 0.0137], ["N", 0.1726, 0.1615, 0.009], ["N", 0.3307, 0.5004, 0.0142], ["N", 0.5026, 0.8444, 0.0114], ["N", 0.5018, 0.3434, 0.0145], ["N", 0.6625, 0.6693, 0.0123], ["N", 0.8372, 0.997, 0.0103], ["N", 0.6777, 0.1666, 0.0144], ["N", 0.8272, 0.4875, 0.0126], ["N", 0.9952, 0.8212, 0.0108], ["N", 0.0013, 0.3316, 0.012], ["Ga", 0.1659, 0.667, 0.0507], ["Ga", 0.3321, 0.9981, 0.0514], ["Ga", 0.1671, 0.1631, 0.0505], ["Ga", 0.3345, 0.5012, 0.0523], ["Ga", 0.5018, 0.8361, 0.0504], ["Ga", 0.5006, 0.3349, 0.0519], ["Ga", 0.667, 0.6677, 0.0507], ["Ga", 0.8339, 0.9995, 0.0495], ["Ga", 0.6684, 0.1666, 0.0517], ["Ga", 0.8325, 0.4984, 0.0507], ["Ga", 0.9995, 0.8313, 0.0496], ["Ga", 0.9978, 0.3332, 0.051], ["N", 0.0, 0.5, 0.0635], ["N", 0.1667, 0.8333, 0.0635], ["N", 0.0, 0.0, 0.0635], ["N", 0.1667, 0.3333, 0.0635], ["N", 0.3333, 0.6667, 0.0635], ["N", 0.3333, 0.1667, 0.0635], ["N", 0.5, 0.5, 0.0635], ["N", 0.6667, 0.8333, 0.0635], ["N", 0.5, 0.0, 0.0635], ["N", 0.6667, 0.3333, 0.0635], ["N", 0.8333, 0.6667, 0.0635], ["N", 0.8333, 0.1667, 0.0635], ["Ga", 0.0, 0.5, 0.102], ["Ga", 0.1667, 0.8333, 0.102], ["Ga", 0.0, 0.0, 0.102], ["Ga", 0.1667, 0.3333, 0.102], ["Ga", 0.3333, 0.6667, 0.102], ["Ga", 0.3333, 0.1667, 0.102], ["Ga", 0.5, 0.5, 0.102], ["Ga", 0.6667, 0.8333, 0.102], ["Ga", 0.5, 0.0, 0.102], ["Ga", 0.6667, 0.3333, 0.102], ["Ga", 0.8333, 0.6667, 0.102], ["Ga", 0.8333, 0.1667, 0.102], ["N", 0.1667, 0.6667, 0.1145], ["N", 0.3333, 1.0, 0.1145], ["N", 0.1667, 0.1667, 0.1145], ["N", 0.3333, 0.5, 0.1145], ["N", 0.5, 0.8333, 0.1145], ["N", 0.5, 0.3333, 0.1145], ["N", 0.6667, 0.6667, 0.1145], ["N", 0.8333, 1.0, 0.1145], ["N", 0.6667, 0.1667, 0.1145], ["N", 0.8333, 0.5, 0.1145], ["N", 0.0, 0.8333, 0.1145], ["N", 1.0, 0.3333, 0.1145], ["Ga", 0.1667, 0.6667, 0.1529], ["Ga", 0.3333, 1.0, 0.1529], ["Ga", 0.1667, 0.1667, 0.1529], ["Ga", 0.3333, 0.5, 0.1529], ["Ga", 0.5, 0.8333, 0.1529], ["Ga", 0.5, 0.3333, 0.1529], ["Ga", 0.6667, 0.6667, 0.1529], ["Ga", 0.8333, 1.0, 0.1529], ["Ga", 0.6667, 0.1667, 0.1529], ["Ga", 0.8333, 0.5, 0.1529], ["Ga", 0.0, 0.8333, 0.1529], ["Ga", 1.0, 0.3333, 0.1529], ["N", 0.0, 0.5, 0.1655], ["N", 0.1667, 0.8333, 0.1655], ["N", 0.0, 0.0, 0.1655], ["N", 0.1667, 0.3333, 0.1655], ["N", 0.3333, 0.6667, 0.1655], ["N", 0.3333, 0.1667, 0.1655], ["N", 0.5, 0.5, 0.1655], ["N", 0.6667, 0.8333, 0.1655], ["N", 0.5, 0.0, 0.1655], ["N", 0.6667, 0.3333, 0.1655], ["N", 0.8333, 0.6667, 0.1655], ["N", 0.8333, 0.1667, 0.1655], ["Ga", 0.0, 0.5, 0.2039], ["Ga", 0.1667, 0.8333, 0.2039], ["Ga", 0.0, 0.0, 0.2039], ["Ga", 0.1667, 0.3333, 0.2039], ["Ga", 0.3333, 0.6667, 0.2039], ["Ga", 0.3333, 0.1667, 0.2039], ["Ga", 0.5, 0.5, 0.2039], ["Ga", 0.6667, 0.8333, 0.2039], ["Ga", 0.5, 0.0, 0.2039], ["Ga", 0.6667, 0.3333, 0.2039], ["Ga", 0.8333, 0.6667, 0.2039], ["Ga", 0.8333, 0.1667, 0.2039], ["N", 0.1667, 0.6667, 0.2165], ["N", 0.3333, 1.0, 0.2165], ["N", 0.1667, 0.1667, 0.2165], ["N", 0.3333, 0.5, 0.2165], ["N", 0.5, 0.8333, 0.2165], ["N", 0.5, 0.3333, 0.2165], ["N", 0.6667, 0.6667, 0.2165], ["N", 0.8333, 1.0, 0.2165], ["N", 0.6667, 0.1667, 0.2165], ["N", 0.8333, 0.5, 0.2165], ["N", 0.0, 0.8333, 0.2165], ["N", 1.0, 0.3333, 0.2165], ["H", 0.3333, 1.0, 0.2365], ["H", 0.1667, 0.1667, 0.2365], ["H", 0.3333, 0.5, 0.2365], ["H", 0.5, 0.8333, 0.2365], ["H", 0.6667, 0.6667, 0.2365], ["H", 0.6667, 0.1667, 0.2365], ["H", 0.8333, 0.5, 0.2365], ["H", 0.0, 0.8333, 0.2365], ["H", 1.0, 0.3333, 0.2365], ["Ca", 0.1435, 0.5532, 0.6939], ["O", 0.6487, 0.7709, 0.737], ["O", 0.3088, 0.5641, 0.842], ["O", 0.5645, 0.969, 0.6481], ["Ca", 0.6605, 0.7393, 0.78], ["O", 0.8083, 0.563, 0.6355], ["O", 0.7736, 0.1497, 0.8025], ["O", 0.8301, 0.1657, 0.9622], ["O", 0.4613, 0.491, 0.9647], ["O", 0.7365, 0.8196, 0.824], ["Ta", 0.9192, 0.5252, 0.8843], ["Ca", 0.0022, 0.281, 0.7514], ["N", 0.1892, 0.3095, 0.8793], ["N", 0.1219, 0.3699, 0.7924], ["Ca", 0.3749, 0.0474, 0.9424], ["O", 0.6865, 0.3635, 0.7964], ["Ca", 0.3542, 0.0745, 0.6071], ["O", 0.6818, 0.863, 0.5899], ["Ca", 0.6548, 0.0941, 0.6108], ["O", 0.6418, 0.8154, 0.9599], ["O", 0.871, 0.7048, 0.5859], ["O", 0.3152, 0.1119, 0.7355], ["O", 0.8507, 0.6591, 0.8712], ["Ca", 0.5571, 0.279, 0.8369], ["O", 0.9098, 0.5367, 0.7419], ["Ca", 0.5861, 0.4091, 0.9429], ["O", 0.9067, 0.0375, 0.754], ["O", 0.2503, 0.8676, 0.6267], ["O", 0.9128, 0.8509, 0.7083], ["O", 0.7762, 0.401, 0.8543], ["Ca", 0.7987, 0.1787, 0.6714], ["O", 0.3834, 0.35, 0.6426], ["Ca", 0.7468, 0.3735, 0.7169], ["O", 0.9115, 0.3801, 0.6907], ["Ca", 0.2172, 0.3288, 0.8319], ["Ca", 0.63, 0.8324, 0.667], ["O", 0.7829, 0.2469, 0.7479], ["O", 0.8182, 0.8482, 0.644], ["O", 0.3304, 0.3561, 0.6954], ["Ca", 0.6939, 0.6906, 0.6129], ["O", 0.2542, 0.0841, 0.6826], ["O", 0.554, 0.4942, 0.5857], ["O", 0.0577, 0.563, 0.8571], ["Ca", 0.8714, 0.8696, 0.864], ["O", 0.7687, 0.0072, 0.6991], ["O", 0.222, 0.4801, 0.7389], ["Ca", 0.2283, 0.5389, 0.8825], ["N", 0.9673, 0.3672, 0.897], ["O", 0.3339, 0.2059, 0.8102], ["O", 0.2136, 0.4515, 0.6536], ["Ca", 0.0353, 0.359, 0.6131], ["O", 0.3623, 0.1024, 0.859], ["Ca", 0.1591, 0.2189, 0.663], ["O", 0.7629, 0.4443, 0.9107], ["O", 0.9546, 0.2062, 0.8452], ["Ca", 0.9624, 0.7388, 0.9438], ["O", 0.5912, 0.6022, 0.9186], ["Ca", 0.1358, 0.9051, 0.7156], ["Ca", 0.6237, 0.4911, 0.885], ["Ca", 0.9044, 0.046, 0.8122], ["O", 0.4168, 0.2241, 0.9185], ["O", 0.921, 0.0389, 0.8977], ["Ta", 0.691, 0.215, 0.7797], ["O", 0.6011, 0.5633, 0.6758], ["Ca", 0.5147, 0.6299, 0.8295], ["Ta", 0.3969, 0.2288, 0.7064], ["Ca", 0.4688, 0.5479, 0.7246], ["O", 0.9901, 0.5761, 0.8011], ["O", 0.5877, 0.2482, 0.616], ["O", 0.2376, 0.8865, 0.8135], ["O", 0.8533, 0.1813, 0.5887], ["Ca", 0.2025, 0.6732, 0.824], ["O", 0.1095, 0.8144, 0.7571], ["Ca", 0.8434, 0.7033, 0.6704], ["Ta", 0.96, 0.6507, 0.7702], ["Ca", 0.8402, 0.9985, 0.9408], ["O", 0.4659, 0.9813, 0.5855], ["O", 0.5481, 0.2255, 0.6885], ["O", 0.309, 0.6201, 0.5875], ["Ta", 0.4936, 0.6505, 0.9432], ["Ta", 0.8137, 0.922, 0.7254], ["Ca", 0.2486, 0.151, 0.8909], ["O", 0.9767, 0.5044, 0.59], ["Ca", 0.9249, 0.3728, 0.8269], ["O", 0.1809, 0.0062, 0.5731], ["Ca", 0.0292, 0.7029, 0.6142], ["N", 0.511, 0.1791, 0.9752], ["O", 0.1957, 0.8451, 0.9615], ["Ca", 0.596, 0.3714, 0.6518], ["O", 0.7741, 0.5902, 0.9652], ["Ca", 0.4124, 0.7966, 0.6147], ["O", 0.0078, 0.5131, 0.9633], ["O", 0.1612, 0.2935, 0.5873], ["Ca", 0.7976, 0.5877, 0.8271], ["Ca", 0.3411, 0.9352, 0.6671], ["O", 0.8189, 0.6805, 0.7817], ["O", 0.3203, 0.7043, 0.7847], ["Ca", 0.8588, 0.3466, 0.9378], ["Ca", 0.3188, 0.8972, 0.7731], ["O", 0.1683, 0.7652, 0.6896], ["Ta", 0.2781, 0.5205, 0.7749], ["N", 0.0687, 0.0183, 0.8402], ["N", 0.4518, 0.5231, 0.7792], ["O", 0.504, 0.1026, 0.7744], ["Ca", 0.8946, 0.0153, 0.6124], ["O", 0.4106, 0.6475, 0.6894], ["O", 0.9852, 0.9511, 0.9604], ["O", 0.5677, 0.4789, 0.8427], ["O", 0.5334, 0.3785, 0.7301], ["O", 0.4871, 0.6484, 0.6356], ["Ca", 0.7449, 0.451, 0.5976], ["Ca", 0.4488, 0.3032, 0.7717], ["Ta", 0.2403, 0.0398, 0.8301], ["Ta", 0.9956, 0.2237, 0.8816], ["O", 0.9513, 0.1789, 0.6423], ["O", 0.0501, 0.665, 0.9084], ["Ca", 0.3586, 0.4588, 0.6054], ["Ca", 0.1945, 0.6581, 0.941], ["O", 0.3536, 0.6599, 0.967], ["Ta", 0.4083, 0.518, 0.6642], ["O", 0.3763, 0.661, 0.9169]]}, "structure_after_r2scan": {"lattice_angstrom": [[9.567, 5.524, 0.0], [-9.567, 5.524, 0.0], [0.0, 0.0, 50.944]], "sites_fractional": [["Ga", 0.0001, 0.5066, 0.5543], ["Ga", 0.1709, 0.8514, 0.5491], ["Ga", 0.0179, 0.0031, 0.5486], ["Ga", 0.1669, 0.3331, 0.5524], ["Ga", 0.3302, 0.6617, 0.553], ["Ga", 0.3174, 0.1521, 0.5473], ["Ga", 0.5083, 0.5031, 0.5513], ["Ga", 0.6705, 0.8409, 0.554], ["Ga", 0.4963, 0.9932, 0.551], ["Ga", 0.6623, 0.3258, 0.5422], ["Ga", 0.835, 0.6765, 0.5511], ["Ga", 0.8432, 0.1728, 0.5534], ["N", 0.1656, 0.6748, 0.5403], ["N", 0.3408, 0.0018, 0.5353], ["N", 0.1672, 0.1741, 0.5356], ["N", 0.3367, 0.4979, 0.539], ["N", 0.4997, 0.8294, 0.5391], ["N", 0.4927, 0.3252, 0.5384], ["N", 0.6687, 0.6735, 0.5383], ["N", 0.8445, 0.0052, 0.5401], ["N", 0.6693, 0.1611, 0.5386], ["N", 0.8287, 0.5003, 0.5391], ["N", 0.9997, 0.8323, 0.536], ["N", 0.0039, 0.3429, 0.5394], ["Ga", 0.167, 0.6677, 0.5011], ["Ga", 0.3345, 0.9995, 0.4982], ["Ga", 0.1658, 0.1683, 0.4984], ["Ga", 0.3332, 0.4995, 0.5008], ["Ga", 0.4998, 0.8313, 0.5008], ["Ga", 0.4967, 0.3331, 0.499], ["Ga", 0.667, 0.6687, 0.5004], ["Ga", 0.8344, 0.0001, 0.501], ["Ga", 0.6671, 0.1625, 0.4994], ["Ga", 0.8363, 0.5032, 0.4998], ["Ga", 0.9998, 0.8331, 0.4986], ["Ga", 0.001, 0.3349, 0.501], ["N", 0.0, 0.5, 0.4872], ["N", 0.1667, 0.8333, 0.4872], ["N", 0.0, 0.0, 0.4872], ["N", 0.1667, 0.3333, 0.4872], ["N", 0.3333, 0.6667, 0.4872], ["N", 0.3333, 0.1667, 0.4872], ["N", 0.5, 0.5, 0.4872], ["N", 0.6667, 0.8333, 0.4872], ["N", 0.5, 0.0, 0.4872], ["N", 0.6667, 0.3333, 0.4872], ["N", 0.8333, 0.6667, 0.4872], ["N", 0.8333, 0.1667, 0.4872], ["Ga", 0.0, 0.5, 0.4488], ["Ga", 0.1667, 0.8333, 0.4488], ["Ga", 0.0, 0.0, 0.4488], ["Ga", 0.1667, 0.3333, 0.4488], ["Ga", 0.3333, 0.6667, 0.4488], ["Ga", 0.3333, 0.1667, 0.4488], ["Ga", 0.5, 0.5, 0.4488], ["Ga", 0.6667, 0.8333, 0.4488], ["Ga", 0.5, 0.0, 0.4488], ["Ga", 0.6667, 0.3333, 0.4488], ["Ga", 0.8333, 0.6667, 0.4488], ["Ga", 0.8333, 0.1667, 0.4488], ["N", 0.1667, 0.6667, 0.4362], ["N", 0.3333, 1.0, 0.4362], ["N", 0.1667, 0.1667, 0.4362], ["N", 0.3333, 0.5, 0.4362], ["N", 0.5, 0.8333, 0.4362], ["N", 0.5, 0.3333, 0.4362], ["N", 0.6667, 0.6667, 0.4362], ["N", 0.8333, 1.0, 0.4362], ["N", 0.6667, 0.1667, 0.4362], ["N", 0.8333, 0.5, 0.4362], ["N", 0.0, 0.8333, 0.4362], ["N", 1.0, 0.3333, 0.4362], ["Ga", 0.1667, 0.6667, 0.3978], ["Ga", 0.3333, 1.0, 0.3978], ["Ga", 0.1667, 0.1667, 0.3978], ["Ga", 0.3333, 0.5, 0.3978], ["Ga", 0.5, 0.8333, 0.3978], ["Ga", 0.5, 0.3333, 0.3978], ["Ga", 0.6667, 0.6667, 0.3978], ["Ga", 0.8333, 1.0, 0.3978], ["Ga", 0.6667, 0.1667, 0.3978], ["Ga", 0.8333, 0.5, 0.3978], ["Ga", 0.0, 0.8333, 0.3978], ["Ga", 1.0, 0.3333, 0.3978], ["N", 0.0, 0.5, 0.3853], ["N", 0.1667, 0.8333, 0.3853], ["N", 0.0, 0.0, 0.3853], ["N", 0.1667, 0.3333, 0.3853], ["N", 0.3333, 0.6667, 0.3853], ["N", 0.3333, 0.1667, 0.3853], ["N", 0.5, 0.5, 0.3853], ["N", 0.6667, 0.8333, 0.3853], ["N", 0.5, 0.0, 0.3853], ["N", 0.6667, 0.3333, 0.3853], ["N", 0.8333, 0.6667, 0.3853], ["N", 0.8333, 0.1667, 0.3853], ["Ga", 0.0, 0.5, 0.3468], ["Ga", 0.1667, 0.8333, 0.3468], ["Ga", 0.0, 0.0, 0.3468], ["Ga", 0.1667, 0.3333, 0.3468], ["Ga", 0.3333, 0.6667, 0.3468], ["Ga", 0.3333, 0.1667, 0.3468], ["Ga", 0.5, 0.5, 0.3468], ["Ga", 0.6667, 0.8333, 0.3468], ["Ga", 0.5, 0.0, 0.3468], ["Ga", 0.6667, 0.3333, 0.3468], ["Ga", 0.8333, 0.6667, 0.3468], ["Ga", 0.8333, 0.1667, 0.3468], ["N", 0.1667, 0.6667, 0.3343], ["N", 0.3333, 1.0, 0.3343], ["N", 0.1667, 0.1667, 0.3343], ["N", 0.3333, 0.5, 0.3343], ["N", 0.5, 0.8333, 0.3343], ["N", 0.5, 0.3333, 0.3343], ["N", 0.6667, 0.6667, 0.3343], ["N", 0.8333, 1.0, 0.3343], ["N", 0.6667, 0.1667, 0.3343], ["N", 0.8333, 0.5, 0.3343], ["N", 0.0, 0.8333, 0.3343], ["N", 1.0, 0.3333, 0.3343], ["H", 0.3333, 1.0, 0.3142], ["H", 0.1667, 0.1667, 0.3142], ["H", 0.3333, 0.5, 0.3142], ["H", 0.5, 0.8333, 0.3142], ["H", 0.6667, 0.6667, 0.3142], ["H", 0.6667, 0.1667, 0.3142], ["H", 0.8333, 0.5, 0.3142], ["H", 0.0, 0.8333, 0.3142], ["H", 1.0, 0.3333, 0.3142], ["Ga", 0.9983, 0.5024, 0.999], ["Ga", 0.1676, 0.8335, 0.9987], ["Ga", 0.9975, 0.9881, 0.9961], ["Ga", 0.1684, 0.3325, 0.0059], ["Ga", 0.3329, 0.6707, 0.0022], ["Ga", 0.3549, 0.1712, 0.0001], ["Ga", 0.4959, 0.5049, 0.0006], ["Ga", 0.6636, 0.8367, 0.9986], ["Ga", 0.5019, 0.022, 0.0001], ["Ga", 0.6521, 0.3192, 0.0005], ["Ga", 0.8179, 0.6505, 0.9996], ["Ga", 0.8344, 0.1682, 0.9984], ["N", 0.1648, 0.6674, 0.0129], ["N", 0.3273, 0.9967, 0.0142], ["N", 0.1717, 0.1629, 0.0092], ["N", 0.3307, 0.5016, 0.0143], ["N", 0.5016, 0.8455, 0.0114], ["N", 0.5009, 0.345, 0.0143], ["N", 0.6612, 0.6714, 0.0126], ["N", 0.8362, 0.9999, 0.0106], ["N", 0.6749, 0.1678, 0.0144], ["N", 0.8259, 0.488, 0.0127], ["N", 0.9936, 0.8228, 0.0112], ["N", 0.0016, 0.3341, 0.0121], ["Ga", 0.1658, 0.6672, 0.0507], ["Ga", 0.3323, 0.9984, 0.0515], ["Ga", 0.1672, 0.1634, 0.0503], ["Ga", 0.3346, 0.5013, 0.0521], ["Ga", 0.5016, 0.8366, 0.0502], ["Ga", 0.5007, 0.3353, 0.0517], ["Ga", 0.6665, 0.6678, 0.0506], ["Ga", 0.8336, 0.9999, 0.0496], ["Ga", 0.6679, 0.1668, 0.0516], ["Ga", 0.8321, 0.4981, 0.0505], ["Ga", 0.9993, 0.8314, 0.0497], ["Ga", 0.9979, 0.3336, 0.0509], ["N", 0.0, 0.5, 0.0635], ["N", 0.1667, 0.8333, 0.0635], ["N", 0.0, 0.0, 0.0635], ["N", 0.1667, 0.3333, 0.0635], ["N", 0.3333, 0.6667, 0.0635], ["N", 0.3333, 0.1667, 0.0635], ["N", 0.5, 0.5, 0.0635], ["N", 0.6667, 0.8333, 0.0635], ["N", 0.5, 0.0, 0.0635], ["N", 0.6667, 0.3333, 0.0635], ["N", 0.8333, 0.6667, 0.0635], ["N", 0.8333, 0.1667, 0.0635], ["Ga", 0.0, 0.5, 0.102], ["Ga", 0.1667, 0.8333, 0.102], ["Ga", 0.0, 0.0, 0.102], ["Ga", 0.1667, 0.3333, 0.102], ["Ga", 0.3333, 0.6667, 0.102], ["Ga", 0.3333, 0.1667, 0.102], ["Ga", 0.5, 0.5, 0.102], ["Ga", 0.6667, 0.8333, 0.102], ["Ga", 0.5, 0.0, 0.102], ["Ga", 0.6667, 0.3333, 0.102], ["Ga", 0.8333, 0.6667, 0.102], ["Ga", 0.8333, 0.1667, 0.102], ["N", 0.1667, 0.6667, 0.1145], ["N", 0.3333, 1.0, 0.1145], ["N", 0.1667, 0.1667, 0.1145], ["N", 0.3333, 0.5, 0.1145], ["N", 0.5, 0.8333, 0.1145], ["N", 0.5, 0.3333, 0.1145], ["N", 0.6667, 0.6667, 0.1145], ["N", 0.8333, 1.0, 0.1145], ["N", 0.6667, 0.1667, 0.1145], ["N", 0.8333, 0.5, 0.1145], ["N", 0.0, 0.8333, 0.1145], ["N", 1.0, 0.3333, 0.1145], ["Ga", 0.1667, 0.6667, 0.1529], ["Ga", 0.3333, 1.0, 0.1529], ["Ga", 0.1667, 0.1667, 0.1529], ["Ga", 0.3333, 0.5, 0.1529], ["Ga", 0.5, 0.8333, 0.1529], ["Ga", 0.5, 0.3333, 0.1529], ["Ga", 0.6667, 0.6667, 0.1529], ["Ga", 0.8333, 1.0, 0.1529], ["Ga", 0.6667, 0.1667, 0.1529], ["Ga", 0.8333, 0.5, 0.1529], ["Ga", 0.0, 0.8333, 0.1529], ["Ga", 1.0, 0.3333, 0.1529], ["N", 0.0, 0.5, 0.1655], ["N", 0.1667, 0.8333, 0.1655], ["N", 0.0, 0.0, 0.1655], ["N", 0.1667, 0.3333, 0.1655], ["N", 0.3333, 0.6667, 0.1655], ["N", 0.3333, 0.1667, 0.1655], ["N", 0.5, 0.5, 0.1655], ["N", 0.6667, 0.8333, 0.1655], ["N", 0.5, 0.0, 0.1655], ["N", 0.6667, 0.3333, 0.1655], ["N", 0.8333, 0.6667, 0.1655], ["N", 0.8333, 0.1667, 0.1655], ["Ga", 0.0, 0.5, 0.2039], ["Ga", 0.1667, 0.8333, 0.2039], ["Ga", 0.0, 0.0, 0.2039], ["Ga", 0.1667, 0.3333, 0.2039], ["Ga", 0.3333, 0.6667, 0.2039], ["Ga", 0.3333, 0.1667, 0.2039], ["Ga", 0.5, 0.5, 0.2039], ["Ga", 0.6667, 0.8333, 0.2039], ["Ga", 0.5, 0.0, 0.2039], ["Ga", 0.6667, 0.3333, 0.2039], ["Ga", 0.8333, 0.6667, 0.2039], ["Ga", 0.8333, 0.1667, 0.2039], ["N", 0.1667, 0.6667, 0.2165], ["N", 0.3333, 1.0, 0.2165], ["N", 0.1667, 0.1667, 0.2165], ["N", 0.3333, 0.5, 0.2165], ["N", 0.5, 0.8333, 0.2165], ["N", 0.5, 0.3333, 0.2165], ["N", 0.6667, 0.6667, 0.2165], ["N", 0.8333, 1.0, 0.2165], ["N", 0.6667, 0.1667, 0.2165], ["N", 0.8333, 0.5, 0.2165], ["N", 0.0, 0.8333, 0.2165], ["N", 1.0, 0.3333, 0.2165], ["H", 0.3333, 1.0, 0.2365], ["H", 0.1667, 0.1667, 0.2365], ["H", 0.3333, 0.5, 0.2365], ["H", 0.5, 0.8333, 0.2365], ["H", 0.6667, 0.6667, 0.2365], ["H", 0.6667, 0.1667, 0.2365], ["H", 0.8333, 0.5, 0.2365], ["H", 0.0, 0.8333, 0.2365], ["H", 1.0, 0.3333, 0.2365], ["Ca", 0.1557, 0.5735, 0.6964], ["O", 0.6662, 0.8059, 0.7375], ["O", 0.3289, 0.6214, 0.8411], ["O", 0.5311, 0.9632, 0.6461], ["Ca", 0.6691, 0.7928, 0.7806], ["O", 0.799, 0.5636, 0.6364], ["O", 0.7108, 0.0449, 0.7964], ["O", 0.8294, 0.176, 0.9627], ["O", 0.461, 0.4976, 0.9647], ["O", 0.7627, 0.8365, 0.8292], ["Ta", 0.9386, 0.562, 0.8863], ["Ca", 0.9871, 0.3404, 0.746], ["N", 0.1979, 0.3546, 0.8772], ["N", 0.1188, 0.4389, 0.793], ["Ca", 0.3596, 0.0543, 0.9416], ["O", 0.749, 0.3355, 0.8044], ["Ca", 0.3458, 0.0751, 0.6076], ["O", 0.6821, 0.8703, 0.5893], ["Ca", 0.6462, 0.098, 0.6118], ["O", 0.6429, 0.8243, 0.9605], ["O", 0.8604, 0.7039, 0.5861], ["O", 0.3216, 0.1035, 0.7341], ["O", 0.8621, 0.6992, 0.8761], ["Ca", 0.596, 0.3061, 0.8383], ["O", 0.9109, 0.5227, 0.7504], ["Ca", 0.585, 0.4198, 0.9418], ["O", 0.9329, 0.1002, 0.7434], ["O", 0.2314, 0.8683, 0.6266], ["O", 0.9118, 0.8828, 0.7032], ["O", 0.7949, 0.4491, 0.8579], ["Ca", 0.8151, 0.2166, 0.6749], ["O", 0.3717, 0.36, 0.6434], ["Ca", 0.7393, 0.3862, 0.7228], ["O", 0.9289, 0.3802, 0.7032], ["Ca", 0.2192, 0.3831, 0.829], ["Ca", 0.6172, 0.8468, 0.6656], ["O", 0.7351, 0.2252, 0.7499], ["O", 0.8071, 0.8558, 0.6426], ["O", 0.3333, 0.3717, 0.6971], ["Ca", 0.6834, 0.6973, 0.6123], ["O", 0.2629, 0.1058, 0.6827], ["O", 0.5467, 0.4957, 0.586], ["O", 0.0773, 0.6154, 0.8585], ["Ca", 0.8895, 0.9065, 0.8696], ["O", 0.7435, 0.0185, 0.6955], ["O", 0.2302, 0.5251, 0.738], ["Ca", 0.248, 0.5865, 0.8815], ["N", 0.984, 0.4094, 0.8982], ["O", 0.2903, 0.2448, 0.8058], ["O", 0.2051, 0.4627, 0.6581], ["Ca", 0.0306, 0.3642, 0.6117], ["O", 0.3816, 0.1574, 0.8547], ["Ca", 0.1574, 0.2331, 0.6656], ["O", 0.7795, 0.4795, 0.913], ["O", 0.9469, 0.2475, 0.8451], ["Ca", 0.9551, 0.741, 0.9441], ["O", 0.5849, 0.607, 0.9188], ["Ca", 0.1245, 0.92, 0.7142], ["Ca", 0.643, 0.5199, 0.8842], ["Ca", 0.9026, 0.0679, 0.8182], ["O", 0.4154, 0.2348, 0.9181], ["O", 0.9298, 0.0867, 0.8991], ["Ta", 0.6694, 0.1779, 0.7836], ["O", 0.5955, 0.5726, 0.6758], ["Ca", 0.5284, 0.6577, 0.8291], ["Ta", 0.4007, 0.2437, 0.7085], ["Ca", 0.4702, 0.5758, 0.7264], ["O", 0.9922, 0.6435, 0.806], ["O", 0.5785, 0.2527, 0.6167], ["O", 0.2198, 0.9319, 0.8123], ["O", 0.846, 0.1859, 0.5888], ["Ca", 0.2185, 0.7342, 0.824], ["O", 0.0678, 0.8341, 0.7564], ["Ca", 0.832, 0.7158, 0.6699], ["Ta", 0.9412, 0.6667, 0.7724], ["Ca", 0.843, 0.0133, 0.941], ["O", 0.4586, 0.983, 0.5858], ["O", 0.5612, 0.2596, 0.6912], ["O", 0.2991, 0.6172, 0.5874], ["Ta", 0.494, 0.6615, 0.9436], ["Ta", 0.8175, 0.9572, 0.7214], ["Ca", 0.2647, 0.1962, 0.8876], ["O", 0.9703, 0.5083, 0.5899], ["Ca", 0.9505, 0.4373, 0.8266], ["O", 0.178, 0.0082, 0.5735], ["Ca", 0.015, 0.7043, 0.615], ["N", 0.5058, 0.1771, 0.9751], ["O", 0.1928, 0.8512, 0.9627], ["Ca", 0.5828, 0.3785, 0.6523], ["O", 0.7688, 0.5919, 0.9662], ["Ca", 0.3915, 0.7952, 0.6152], ["O", 0.0063, 0.5217, 0.9637], ["O", 0.1558, 0.2918, 0.5874], ["Ca", 0.8172, 0.6503, 0.8312], ["Ca", 0.3254, 0.9369, 0.667], ["O", 0.7755, 0.6623, 0.7809], ["O", 0.2999, 0.7573, 0.781], ["Ca", 0.8589, 0.3586, 0.9379], ["Ca", 0.2941, 0.9542, 0.7707], ["O", 0.1528, 0.7722, 0.6896], ["Ta", 0.2746, 0.5769, 0.7741], ["N", 0.0814, 0.0637, 0.8459], ["N", 0.4495, 0.5802, 0.7814], ["O", 0.4879, 0.1444, 0.7868], ["Ca", 0.8921, 0.0271, 0.6131], ["O", 0.4141, 0.6673, 0.6897], ["O", 0.9807, 0.9558, 0.9608], ["O", 0.5812, 0.4984, 0.8398], ["O", 0.5205, 0.391, 0.7343], ["O", 0.4752, 0.6524, 0.6354], ["Ca", 0.7363, 0.454, 0.5981], ["Ca", 0.4686, 0.3731, 0.7783], ["Ta", 0.242, 0.0927, 0.8286], ["Ta", 0.0057, 0.266, 0.8809], ["O", 0.9443, 0.1943, 0.6431], ["O", 0.0691, 0.7043, 0.9101], ["Ca", 0.3533, 0.4607, 0.6058], ["Ca", 0.1943, 0.6681, 0.9414], ["O", 0.3486, 0.6589, 0.9673], ["Ta", 0.403, 0.5297, 0.6654], ["O", 0.3877, 0.6907, 0.9177]]}, "definitions": "The barrier for holes is the channel's valence edge less the insulator's, and that for electrons is the insulator's conduction edge less the channel's. By our own rule, the glass's valence edge passes over one filled level for every 20 anions, which in oxides usually puts it 0.2 to 0.7 eV under the highest, and with nitrogen can put it further. Its conduction edge passes over up to as many empty levels that are spread over fewer than ten atoms.", "run_times": ["r²SCAN and HSE06 on the channel's crystal (4 atoms): 11 s on 16 vCPUs (Intel Xeon).", "melt, quench and vibrations of the glass with PET-MAD, 6 runs (112 atoms): 2,282 to 2,369 s each on 4 vCPUs (AMD EPYC).", "r²SCAN relaxation of the glass in the DFT code, 6 runs (112 atoms): 209 to 995 s each on 16 vCPUs (AMD EPYC, Intel Xeon).", "levels of the glass in the DFT code, once with HSE06 and twice with dielectric-dependent PBE0, 6 runs (112 atoms): 305 to 668 s each on 16 vCPUs (AMD EPYC, Intel Xeon).", "melt and quench of the insulator on the channel with PET-MAD, 10 runs (289 atoms): 1,284 to 3,739 s each on 16 vCPUs (AMD EPYC).", "r²SCAN relaxation of the stack in the DFT code, 10 runs (379 atoms): 475 to 1,218 s each on 16 vCPUs (AMD EPYC, Intel Xeon)."]}